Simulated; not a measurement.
{"material": "amorphous In₂Ti₂O₇ on Si", "family": "amorphous insulators on silicon, germanium and other cubic channels", "design": {"channel": "Si", "host": "Ti", "guest": "In", "share": 0.5, "nitrogen": 0}, "what": "one periodic stack of amorphous In₂Ti₂O₇ and Si(001), with two interfaces", "formula": "In22Ti22O93Si88", "method": "A stack is periodic, with two abrupt interfaces on Si(001), and has no native oxide, interlayer, hydrogen or fixed charge. The insulator has just enough extra anions to take the electrons of the faces' cut bonds. The insulator was melted and quenched between the faces by the learned potential PET-MAD, with every mass set to 25 u, under restraints that keep the channel whole, its back bonds free of anions, the anions apart and the film unpolarised. Then r²SCAN relaxed it for up to about eight steps at one k-point, with the channel's inner planes held, and lined up the two sides by the potentials at their atoms. The insulator's edges are medians over 6 cells of the glass alone, which PET-MAD quenched and r²SCAN relaxed. They are from PBE0 with 1/ε∞ of exact exchange, in one snapshot of PET-MAD's zero-point and 300 K vibrations. The channel's edges are HSE06's at r²SCAN's lattice, with the valence edge raised as spin–orbit coupling raises r²SCAN's. The code is our DFT code, but for the channel's lattice and spin–orbit shift and the glass's ε∞, which are VASP's.", "check_against_measurements": {"summary": "This method failed its check, against internal photoemission from one group on 12 channels and photoemission from seven groups on silicon. Between channels, a change in the insulator's conduction edge over the channel's valence edge was 0.68 eV off (root mean square), where 0.5 was allowed and predicting no change gives 0.70. A change of insulator was 0.69 eV off for electrons, against 0.64, and 0.87 for holes, against 0.92. Without silica, both were about twice as far off as predicting no change. Against internal photoemission, the conduction edges of insulators other than silica lay 0.5 eV too low on silicon, on average, and 0.5 eV too high on germanium. Barriers for holes were 0.7 eV too high on average, and Al₂O₃'s and HfO₂'s on silicon 0.9 to 2.3 eV too high. Nine of the alloy channels weren't compared, SiGe among them. The channel's gap, which the barrier for electrons subtracts, is unchecked, as are the density, the permittivity and the bonds.", "properties": {}}, "caveats": ["The potential feels no long-range field, and it sets where the ions near the interface end up, and so the interface's dipole. Melting eight pairs again in r²SCAN moved their mean barriers by up to 0.7 eV, and the standard errors leave that out.", "A stack has a gap if r²SCAN gives it over 0.3 eV at its one k-point. The others are averaged in, and the mean is unsound if they are the majority.", "By our own rule, a cell is partly crystallised if its cations' strongest Bragg peak is over half a perfect crystal's. Glassy ones have 0.15 to 0.4 of it, and some lie between.", "The hybrid's gaps of these glasses can miss those of real films by about 2 eV either way. Silica's is 9.9 eV against a measured 8.9 (Afanas'ev and Stesmans, 2000)."], "against_photoemission": "This very pair wasn't compared. In the check's TiO₂ on Si, the barrier for holes is 1.13 eV above one group's measured value. This design may miss by another amount.", "this_stack": {"electron_barrier_ev": -0.124, "hole_barrier_ev": 3.409, "r2scan_gap_at_one_k_point_ev": 0.399}, "mean_of_all_stacks": {"electron_barrier_ev": null, "hole_barrier_ev": null, "percent_with_a_gap": 40.0}, "partly_crystallised": false, "strongest_bragg_peak_of_the_cations": 0.276, "mean_atom_of_the_channel_faces": {"bonds_to_insulator_anions": 2.062, "bonds_to_insulator_cations": 0.0, "bonds_along_the_face": 0.0, "share_with_under_four_bonds": 0.0}, "largest_force_left_ev_angstrom": 0.31, "quench_ps": 14.7, "structure_from_learned_potential": {"lattice_angstrom": [[10.88, 0.0, 0.0], [0.0, 10.88, 0.0], [0.0, 0.0, 31.135]], "sites_fractional": [["Si", 0.9772, 0.9843, 0.4403], ["Si", 0.2826, 0.2647, 0.4332], ["Si", 0.0016, 0.4401, 0.4508], ["Si", 0.2623, 0.7735, 0.4445], ["Si", 0.4831, 0.9717, 0.4403], ["Si", 0.7664, 0.2745, 0.4382], ["Si", 0.4822, 0.4754, 0.4364], ["Si", 0.7726, 0.7744, 0.4365], ["Si", 0.1253, 0.3696, 0.394], ["Si", 0.3858, 0.1175, 0.3928], ["Si", 0.1243, 0.8779, 0.3975], ["Si", 0.3683, 0.626, 0.3984], ["Si", 0.6234, 0.3718, 0.3925], ["Si", 0.873, 0.127, 0.3955], ["Si", 0.6249, 0.8732, 0.3937], ["Si", 0.8703, 0.6323, 0.3922], ["Si", 0.9998, 0.2464, 0.3501], ["Si", 0.2487, 0.9996, 0.3509], ["Si", 0.0041, 0.7516, 0.3511], ["Si", 0.2478, 0.5022, 0.3514], ["Si", 0.5021, 0.2471, 0.3486], ["Si", 0.7491, 0.002, 0.3505], ["Si", 0.497, 0.7457, 0.3514], ["Si", 0.7488, 0.4998, 0.3501], ["Si", 0.125, 0.125, 0.3058], ["Si", 0.375, 0.375, 0.3058], ["Si", 0.125, 0.625, 0.3058], ["Si", 0.375, 0.875, 0.3058], ["Si", 0.625, 0.125, 0.3058], ["Si", 0.875, 0.375, 0.3058], ["Si", 0.625, 0.625, 0.3058], ["Si", 0.875, 0.875, 0.3058], ["Si", 0.0, 0.0, 0.2621], ["Si", 0.25, 0.25, 0.2621], ["Si", 0.0, 0.5, 0.2621], ["Si", 0.25, 0.75, 0.2621], ["Si", 0.5, 0.0, 0.2621], ["Si", 0.75, 0.25, 0.2621], ["Si", 0.5, 0.5, 0.2621], ["Si", 0.75, 0.75, 0.2621], ["Si", 0.125, 0.375, 0.2184], ["Si", 0.375, 0.125, 0.2184], ["Si", 0.125, 0.875, 0.2184], ["Si", 0.375, 0.625, 0.2184], ["Si", 0.625, 0.375, 0.2184], ["Si", 0.875, 0.125, 0.2184], ["Si", 0.625, 0.875, 0.2184], ["Si", 0.875, 0.625, 0.2184], ["Si", 0.0, 0.25, 0.1747], ["Si", 0.25, 0.0, 0.1747], ["Si", 0.0, 0.75, 0.1747], ["Si", 0.25, 0.5, 0.1747], ["Si", 0.5, 0.25, 0.1747], ["Si", 0.75, 0.0, 0.1747], ["Si", 0.5, 0.75, 0.1747], ["Si", 0.75, 0.5, 0.1747], ["Si", 0.125, 0.125, 0.131], ["Si", 0.375, 0.375, 0.131], ["Si", 0.125, 0.625, 0.131], ["Si", 0.375, 0.875, 0.131], ["Si", 0.625, 0.125, 0.131], ["Si", 0.875, 0.375, 0.131], ["Si", 0.625, 0.625, 0.131], ["Si", 0.875, 0.875, 0.131], ["Si", 0.9964, 0.0008, 0.0874], ["Si", 0.2465, 0.2536, 0.0875], ["Si", 0.9995, 0.5028, 0.0855], ["Si", 0.2483, 0.7505, 0.0859], ["Si", 0.4994, 0.0015, 0.0854], ["Si", 0.7481, 0.2506, 0.0853], ["Si", 0.5037, 0.4982, 0.0867], ["Si", 0.7465, 0.755, 0.0865], ["Si", 0.1277, 0.3804, 0.0414], ["Si", 0.3676, 0.1264, 0.0437], ["Si", 0.1182, 0.8756, 0.043], ["Si", 0.3803, 0.6268, 0.0438], ["Si", 0.6277, 0.3766, 0.0395], ["Si", 0.8722, 0.1231, 0.042], ["Si", 0.6275, 0.8824, 0.0397], ["Si", 0.8696, 0.6281, 0.0428], ["Si", 0.0175, 0.2318, 0.0011], ["Si", 0.2208, 0.0216, 0.0], ["Si", 0.9695, 0.7739, 0.999], ["Si", 0.2796, 0.4855, 0.9985], ["Si", 0.4731, 0.2683, 0.0003], ["Si", 0.7693, 0.9879, 0.9915], ["Si", 0.5224, 0.7321, 0.9993], ["Si", 0.7351, 0.5255, 0.9944], ["Ti", 0.1608, 0.172, 0.6262], ["O", 0.1727, 0.5602, 0.8098], ["In", 0.9365, 0.2728, 0.7404], ["O", 0.1915, 0.2722, 0.6746], ["Ti", 0.3928, 0.861, 0.8209], ["O", 0.7191, 0.736, 0.4843], ["O", 0.5618, 0.3698, 0.6612], ["O", 0.7875, 0.9454, 0.6509], ["O", 0.995, 0.5839, 0.6438], ["Ti", 0.1278, 0.5186, 0.7551], ["O", 0.1156, 0.1853, 0.7631], ["O", 0.7417, 0.3315, 0.7555], ["O", 0.5951, 0.3798, 0.8165], ["O", 0.9073, 0.2611, 0.5508], ["O", 0.408, 0.6841, 0.5508], ["O", 0.9774, 0.0856, 0.608], ["O", 0.0377, 0.3326, 0.6181], ["O", 0.2479, 0.189, 0.477], ["O", 0.5156, 0.8512, 0.7411], ["O", 0.9739, 0.0422, 0.7084], ["O", 0.3758, 0.8704, 0.4512], ["In", 0.6567, 0.7795, 0.785], ["Ti", 0.8562, 0.5967, 0.5992], ["In", 0.154, 0.9337, 0.7229], ["O", 0.378, 0.8677, 0.878], ["In", 0.6268, 0.1222, 0.5277], ["O", 0.1906, 0.7205, 0.583], ["Ti", 0.9436, 0.9773, 0.6552], ["O", 0.3768, 0.3769, 0.984], ["O", 0.8785, 0.1386, 0.7866], ["O", 0.9559, 0.2785, 0.9582], ["O", 0.7281, 0.0418, 0.9442], ["O", 0.6184, 0.114, 0.7445], ["O", 0.4973, 0.5631, 0.7535], ["O", 0.7899, 0.4985, 0.9474], ["O", 0.625, 0.6262, 0.9888], ["O", 0.0219, 0.7068, 0.9555], ["O", 0.7302, 0.5996, 0.7925], ["O", 0.4579, 0.4646, 0.5811], ["O", 0.5221, 0.5947, 0.8951], ["O", 0.1982, 0.4861, 0.5469], ["O", 0.0225, 0.4248, 0.7094], ["O", 0.481, 0.1754, 0.8713], ["O", 0.7685, 0.6799, 0.6476], ["O", 0.6596, 0.2021, 0.5893], ["Ti", 0.2519, 0.2374, 0.7362], ["In", 0.8907, 0.667, 0.7005], ["O", 0.0084, 0.5849, 0.4628], ["O", 0.93, 0.7529, 0.5531], ["In", 0.8107, 0.938, 0.8779], ["O", 0.5086, 0.9929, 0.675], ["O", 0.5572, 0.5177, 0.4784], ["In", 0.6616, 0.2508, 0.7001], ["O", 0.5141, 0.752, 0.827], ["Ti", 0.0486, 0.359, 0.5491], ["Ti", 0.1046, 0.4299, 0.6586], ["Ti", 0.3071, 0.5546, 0.5807], ["O", 0.5334, 0.0109, 0.4865], ["In", 0.0462, 0.1017, 0.8251], ["O", 0.8369, 0.2379, 0.6773], ["O", 0.4734, 0.7834, 0.9541], ["Ti", 0.6186, 0.161, 0.9113], ["O", 0.2011, 0.6225, 0.714], ["In", 0.6395, 0.84, 0.6768], ["O", 0.057, 0.364, 0.4922], ["O", 0.3742, 0.8886, 0.6039], ["O", 0.9587, 0.5109, 0.5598], ["O", 0.2691, 0.977, 0.5346], ["In", 0.384, 0.6998, 0.7261], ["In", 0.5652, 0.5787, 0.5377], ["Ti", 0.4691, 0.0321, 0.7433], ["Ti", 0.7824, 0.8019, 0.5337], ["O", 0.7162, 0.5226, 0.7094], ["O", 0.3107, 0.0566, 0.7154], ["In", 0.8287, 0.2729, 0.6123], ["O", 0.878, 0.8735, 0.4533], ["O", 0.0538, 0.9156, 0.7803], ["Ti", 0.6305, 0.481, 0.7683], ["In", 0.1908, 0.9356, 0.897], ["O", 0.1207, 0.1286, 0.9883], ["In", 0.0722, 0.6427, 0.5225], ["O", 0.0199, 0.2671, 0.8606], ["O", 0.0023, 0.9716, 0.8736], ["O", 0.3907, 0.2009, 0.7705], ["O", 0.5319, 0.6716, 0.6691], ["O", 0.2152, 0.7485, 0.4948], ["O", 0.5243, 0.1912, 0.9599], ["In", 0.6379, 0.4665, 0.8772], ["Ti", 0.3058, 0.8233, 0.5553], ["O", 0.377, 0.3734, 0.4493], ["Ti", 0.892, 0.5583, 0.8122], ["O", 0.7772, 0.8993, 0.8115], ["O", 0.8208, 0.461, 0.855], ["In", 0.6961, 0.2044, 0.8073], ["O", 0.2335, 0.5585, 0.9553], ["O", 0.8606, 0.3916, 0.4461], ["O", 0.3418, 0.1497, 0.6233], ["O", 0.0232, 0.0366, 0.4865], ["O", 0.7707, 0.8093, 0.7279], ["O", 0.7073, 0.6757, 0.5666], ["Ti", 0.5226, 0.7598, 0.8972], ["In", 0.1056, 0.7496, 0.8138], ["Ti", 0.2909, 0.1408, 0.5296], ["O", 0.1674, 0.2165, 0.5637], ["O", 0.941, 0.6857, 0.8406], ["O", 0.2344, 0.0546, 0.8431], ["O", 0.0166, 0.8218, 0.6766], ["O", 0.0025, 0.4158, 0.7931], ["O", 0.263, 0.3089, 0.8401], ["In", 0.8949, 0.374, 0.909], ["O", 0.067, 0.4869, 0.8906], ["In", 0.4882, 0.2806, 0.604], ["O", 0.2771, 0.8006, 0.7808], ["Ti", 0.1218, 0.6257, 0.9191], ["O", 0.9783, 0.6328, 0.7576], ["In", 0.1592, 0.7091, 0.6518], ["Ti", 0.3614, 0.1713, 0.8323], ["Ti", 0.1182, 0.3919, 0.842], ["O", 0.7228, 0.2182, 0.4831], ["O", 0.2608, 0.9611, 0.9554], ["O", 0.7146, 0.1021, 0.8621], ["O", 0.1667, 0.7456, 0.8805], ["Ti", 0.3537, 0.9873, 0.6507], ["O", 0.2866, 0.8322, 0.6833], ["O", 0.2471, 0.3978, 0.7463], ["O", 0.6731, 0.8187, 0.8945], ["Ti", 0.6407, 0.5413, 0.6604], ["O", 0.8731, 0.8796, 0.9808], ["O", 0.2412, 0.5225, 0.6348], ["O", 0.165, 0.0187, 0.6493], ["In", 0.8719, 0.9572, 0.7589], ["O", 0.4443, 0.198, 0.5431], ["O", 0.7578, 0.4665, 0.6135], ["O", 0.458, 0.0083, 0.8028], ["O", 0.6934, 0.3057, 0.9078], ["In", 0.9363, 0.0732, 0.5414], ["O", 0.7684, 0.9724, 0.5407]]}, "structure_after_r2scan": {"lattice_angstrom": [[10.88, 0.0, 0.0], [0.0, 10.88, 0.0], [0.0, 0.0, 31.135]], "sites_fractional": [["Si", 0.9726, 0.9792, 0.4413], ["Si", 0.2824, 0.2672, 0.4334], ["Si", 0.0096, 0.4425, 0.4531], ["Si", 0.2725, 0.7766, 0.4431], ["Si", 0.4829, 0.9829, 0.4368], ["Si", 0.7811, 0.2668, 0.4405], ["Si", 0.4855, 0.4741, 0.4367], ["Si", 0.7606, 0.7737, 0.4358], ["Si", 0.1263, 0.3719, 0.394], ["Si", 0.3801, 0.1214, 0.3906], ["Si", 0.1233, 0.875, 0.399], ["Si", 0.3738, 0.6258, 0.3985], ["Si", 0.6278, 0.3648, 0.3959], ["Si", 0.8766, 0.1225, 0.3951], ["Si", 0.6235, 0.8786, 0.3912], ["Si", 0.8632, 0.6354, 0.3911], ["Si", 0.001, 0.247, 0.3503], ["Si", 0.2451, 0.9977, 0.3506], ["Si", 0.0037, 0.7511, 0.3515], ["Si", 0.2503, 0.5036, 0.3515], ["Si", 0.504, 0.2488, 0.3488], ["Si", 0.7513, 0.0035, 0.3494], ["Si", 0.4973, 0.746, 0.3507], ["Si", 0.7474, 0.495, 0.3511], ["Si", 0.125, 0.125, 0.3058], ["Si", 0.375, 0.375, 0.3058], ["Si", 0.125, 0.625, 0.3058], ["Si", 0.375, 0.875, 0.3058], ["Si", 0.625, 0.125, 0.3058], ["Si", 0.875, 0.375, 0.3058], ["Si", 0.625, 0.625, 0.3058], ["Si", 0.875, 0.875, 0.3058], ["Si", 0.0, 0.0, 0.2621], ["Si", 0.25, 0.25, 0.2621], ["Si", 0.0, 0.5, 0.2621], ["Si", 0.25, 0.75, 0.2621], ["Si", 0.5, 0.0, 0.2621], ["Si", 0.75, 0.25, 0.2621], ["Si", 0.5, 0.5, 0.2621], ["Si", 0.75, 0.75, 0.2621], ["Si", 0.125, 0.375, 0.2184], ["Si", 0.375, 0.125, 0.2184], ["Si", 0.125, 0.875, 0.2184], ["Si", 0.375, 0.625, 0.2184], ["Si", 0.625, 0.375, 0.2184], ["Si", 0.875, 0.125, 0.2184], ["Si", 0.625, 0.875, 0.2184], ["Si", 0.875, 0.625, 0.2184], ["Si", 0.0, 0.25, 0.1747], ["Si", 0.25, 0.0, 0.1747], ["Si", 0.0, 0.75, 0.1747], ["Si", 0.25, 0.5, 0.1747], ["Si", 0.5, 0.25, 0.1747], ["Si", 0.75, 0.0, 0.1747], ["Si", 0.5, 0.75, 0.1747], ["Si", 0.75, 0.5, 0.1747], ["Si", 0.125, 0.125, 0.131], ["Si", 0.375, 0.375, 0.131], ["Si", 0.125, 0.625, 0.131], ["Si", 0.375, 0.875, 0.131], ["Si", 0.625, 0.125, 0.131], ["Si", 0.875, 0.375, 0.131], ["Si", 0.625, 0.625, 0.131], ["Si", 0.875, 0.875, 0.131], ["Si", 0.0, 0.9978, 0.088], ["Si", 0.2516, 0.2507, 0.087], ["Si", 0.001, 0.501, 0.0859], ["Si", 0.2494, 0.7497, 0.0863], ["Si", 0.5004, 0.0014, 0.0855], ["Si", 0.749, 0.2501, 0.0859], ["Si", 0.504, 0.4979, 0.0867], ["Si", 0.7487, 0.7514, 0.0868], ["Si", 0.1318, 0.3801, 0.0425], ["Si", 0.374, 0.126, 0.0414], ["Si", 0.1211, 0.8733, 0.0425], ["Si", 0.3825, 0.6292, 0.044], ["Si", 0.6266, 0.3735, 0.0397], ["Si", 0.8781, 0.124, 0.0443], ["Si", 0.6292, 0.8801, 0.0412], ["Si", 0.8709, 0.6236, 0.0423], ["Si", 0.023, 0.2316, 0.0034], ["Si", 0.223, 0.0216, 0.0005], ["Si", 0.9706, 0.7708, 1.0], ["Si", 0.2824, 0.4864, 0.0004], ["Si", 0.4771, 0.27, 0.9966], ["Si", 0.7757, 0.9861, 0.9977], ["Si", 0.5247, 0.734, 0.9994], ["Si", 0.7307, 0.5214, 0.9958], ["Ti", 0.2011, 0.2102, 0.6318], ["O", 0.1131, 0.5743, 0.8152], ["In", 0.8973, 0.3033, 0.7413], ["O", 0.2302, 0.3133, 0.6809], ["Ti", 0.4034, 0.8484, 0.8187], ["O", 0.7009, 0.735, 0.4824], ["O", 0.5486, 0.415, 0.6587], ["O", 0.7638, 0.959, 0.6455], ["O", 0.0005, 0.5922, 0.6465], ["Ti", 0.1021, 0.5317, 0.7558], ["O", 0.1342, 0.1728, 0.7607], ["O", 0.699, 0.3197, 0.7545], ["O", 0.6157, 0.3945, 0.8252], ["O", 0.9254, 0.2867, 0.5562], ["O", 0.4275, 0.7088, 0.5521], ["O", 0.9451, 0.088, 0.6028], ["O", 0.072, 0.3502, 0.6227], ["O", 0.2472, 0.1939, 0.4774], ["O", 0.4958, 0.8431, 0.7503], ["O", 0.9554, 0.0454, 0.7041], ["O", 0.3838, 0.876, 0.4493], ["In", 0.662, 0.7637, 0.7803], ["Ti", 0.8567, 0.593, 0.6012], ["In", 0.1433, 0.9939, 0.7232], ["O", 0.3856, 0.8658, 0.8756], ["In", 0.6235, 0.1297, 0.5271], ["O", 0.1984, 0.7386, 0.5809], ["Ti", 0.9217, 0.9829, 0.6496], ["O", 0.377, 0.3786, 0.9841], ["O", 0.8748, 0.1558, 0.7881], ["O", 0.957, 0.2868, 0.9623], ["O", 0.7268, 0.0529, 0.9538], ["O", 0.6347, 0.0757, 0.7563], ["O", 0.5028, 0.5662, 0.757], ["O", 0.7744, 0.4838, 0.9475], ["O", 0.6248, 0.6257, 0.9891], ["O", 0.0179, 0.7005, 0.9561], ["O", 0.7459, 0.5936, 0.7929], ["O", 0.4719, 0.4813, 0.5757], ["O", 0.5283, 0.5941, 0.8977], ["O", 0.2153, 0.5037, 0.5455], ["O", 0.0252, 0.4327, 0.7101], ["O", 0.5129, 0.1768, 0.8615], ["O", 0.7649, 0.6863, 0.6438], ["O", 0.6732, 0.218, 0.5845], ["Ti", 0.264, 0.262, 0.7423], ["In", 0.8861, 0.6811, 0.6991], ["O", 0.011, 0.5883, 0.4633], ["O", 0.9566, 0.7911, 0.5389], ["In", 0.8297, 0.8972, 0.8698], ["O", 0.5054, 0.9737, 0.6791], ["O", 0.5594, 0.5096, 0.4796], ["In", 0.6267, 0.2278, 0.6959], ["O", 0.5372, 0.7555, 0.83], ["Ti", 0.0666, 0.377, 0.553], ["Ti", 0.1244, 0.4587, 0.6633], ["Ti", 0.3269, 0.5716, 0.5792], ["O", 0.5305, 0.0385, 0.4811], ["In", 0.0482, 0.1052, 0.8232], ["O", 0.8208, 0.2527, 0.6813], ["O", 0.4786, 0.7883, 0.9541], ["Ti", 0.6468, 0.1487, 0.9126], ["O", 0.2021, 0.6048, 0.7107], ["In", 0.6393, 0.8369, 0.6703], ["O", 0.0681, 0.3724, 0.4953], ["O", 0.3697, 0.9028, 0.6075], ["O", 0.9781, 0.5306, 0.5623], ["O", 0.2829, 0.9914, 0.5342], ["In", 0.3788, 0.6936, 0.7264], ["In", 0.5829, 0.6063, 0.5326], ["Ti", 0.48, 0.0174, 0.7455], ["Ti", 0.8041, 0.816, 0.525], ["O", 0.7326, 0.5326, 0.7117], ["O", 0.3271, 0.0733, 0.7173], ["In", 0.8388, 0.2653, 0.6166], ["O", 0.8654, 0.8717, 0.4568], ["O", 0.0481, 0.9342, 0.7779], ["Ti", 0.6323, 0.4756, 0.7736], ["In", 0.207, 0.9393, 0.8967], ["O", 0.1229, 0.128, 0.9878], ["In", 0.0854, 0.6549, 0.5212], ["O", 0.0295, 0.2752, 0.8563], ["O", 0.0173, 0.9584, 0.8677], ["O", 0.3973, 0.2321, 0.7767], ["O", 0.5279, 0.68, 0.6733], ["O", 0.2308, 0.7521, 0.4933], ["O", 0.5294, 0.2131, 0.9521], ["In", 0.6562, 0.4662, 0.8886], ["Ti", 0.3151, 0.8397, 0.5566], ["O", 0.3764, 0.3755, 0.449], ["Ti", 0.9026, 0.573, 0.8186], ["O", 0.776, 0.8925, 0.8061], ["O", 0.838, 0.4886, 0.8626], ["In", 0.6809, 0.1946, 0.8142], ["O", 0.2381, 0.564, 0.9579], ["O", 0.8705, 0.3878, 0.4471], ["O", 0.3646, 0.165, 0.6272], ["O", 0.0164, 0.0403, 0.486], ["O", 0.76, 0.8183, 0.7235], ["O", 0.7431, 0.6768, 0.5604], ["Ti", 0.5348, 0.7575, 0.8978], ["In", 0.0959, 0.7797, 0.8177], ["Ti", 0.2988, 0.1557, 0.5305], ["O", 0.1887, 0.2365, 0.5676], ["O", 0.9275, 0.7208, 0.8437], ["O", 0.2336, 0.0787, 0.8498], ["O", 0.9944, 0.8316, 0.6621], ["O", 0.9756, 0.4232, 0.7891], ["O", 0.2772, 0.3256, 0.8476], ["In", 0.9143, 0.3677, 0.9081], ["O", 0.0813, 0.4844, 0.8918], ["In", 0.5089, 0.2989, 0.6057], ["O", 0.276, 0.7759, 0.7881], ["Ti", 0.1273, 0.6265, 0.9206], ["O", 0.9799, 0.6582, 0.7557], ["In", 0.155, 0.7304, 0.6498], ["Ti", 0.3681, 0.1812, 0.8341], ["Ti", 0.1318, 0.3995, 0.8392], ["O", 0.7627, 0.2013, 0.4877], ["O", 0.2686, 0.9628, 0.9561], ["O", 0.7261, 0.0691, 0.8659], ["O", 0.1696, 0.7484, 0.8835], ["Ti", 0.3531, 0.9947, 0.6564], ["O", 0.2656, 0.8513, 0.6868], ["O", 0.2187, 0.4047, 0.7676], ["O", 0.69, 0.8058, 0.8996], ["Ti", 0.6444, 0.5478, 0.6644], ["O", 0.8761, 0.8793, 0.9828], ["O", 0.2549, 0.5517, 0.6323], ["O", 0.1672, 0.0614, 0.6527], ["In", 0.849, 0.9826, 0.7557], ["O", 0.4506, 0.2117, 0.5446], ["O", 0.7711, 0.4637, 0.6166], ["O", 0.4215, 0.0122, 0.8012], ["O", 0.73, 0.2871, 0.8995], ["In", 0.9125, 0.1034, 0.5349], ["O", 0.7604, 0.9747, 0.5376]]}, "definitions": "The barrier for holes is the channel's valence edge less the insulator's, and that for electrons is the insulator's conduction edge less the channel's. By our own rule, the glass's valence edge passes over one filled level for every 20 anions, which in oxides usually puts it 0.2 to 0.7 eV under the highest, and with nitrogen can put it further. Its conduction edge passes over up to as many empty levels that are spread over fewer than ten atoms.", "notes_on_the_results": {"why_null": "Most of this design's stacks have no gap, so charge can cross their interfaces and pin the line-up. The mean barriers are left null, as are those of each stack with no gap."}, "run_times": ["r²SCAN and HSE06 on the channel's crystal in our DFT code (8 atoms): 26 s on 16 vCPUs (Intel Xeon).", "melt, quench and vibrations of the glass with PET-MAD, 6 runs (110 atoms): 2,303 to 4,123 s each on 4 vCPUs (AMD EPYC).", "r²SCAN relaxation of the glass in our DFT code, 6 runs (110 atoms): 194 to 642 s each on 16 vCPUs (AMD EPYC).", "levels of the glass in our DFT code, once with HSE06 and twice with dielectric-dependent PBE0, 6 runs (110 atoms): 297 to 494 s each on 16 vCPUs (AMD EPYC).", "melt and quench of the insulator on the channel with PET-MAD, 10 runs (225 atoms): 686 to 1,303 s each on 16 vCPUs (AMD EPYC, Intel Xeon).", "r²SCAN relaxation of the stack in our DFT code, 10 runs (225 atoms): 194 to 489 s each on 16 vCPUs (AMD EPYC, Intel Xeon)."]}